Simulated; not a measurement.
{"formula": "TlCaBiCl6", "space_group": "P-31c", "property": "electric field gradients and quadrupole couplings", "method": {"name": "r²SCAN+rVV10", "program": "dft", "known_error": "In our tests on 74 crystals, 83 quadrupole couplings of various elements lay typically 10% from the measured ones, and within 25% four times in five, though small ones can be far off."}, "notes": ["The gradients are for atoms at rest. Vzz is the tensor's principal value of largest size. A coupling is the size of eQVzz/h, for the isotope's tabulated quadrupole moment Q (Stone, IAEA, INDC(NDS)-0833, 2021, and for Bi arXiv:2503.19488). The gradients are calculated with harder PAW data than usual, which can change the gradients at elements other than Bi by about a tenth.", "Spin–orbit coupling is left out, which can move the gradients at and beside Tl and Bi. In our tests it moved some heavy elements' by next to nothing, and Bi's in Bi₂Se₃ by over half.", "The remaining notes are on the crystal's structure and ground state.", "Without spin–orbit coupling, the gap in r²SCAN+rVV10 of a compound of Pb, Bi or Po can be far wider than the real one, as it is in PbTe and Bi₂Te₃.", "With spin–orbit coupling a gap in r²SCAN+rVV10 is usually too narrow, so it needn't be nearer the real one than the gap without."], "values": {"sites": {"Tl": {"Vzz_1e21_V_per_m2": 0.89, "asymmetry": 0.0}, "Ca": {"Vzz_1e21_V_per_m2": 0.33, "asymmetry": 0.0, "isotope": "43Ca", "quadrupole_coupling_size_MHz": 0.323, "highest_NQR_line_MHz": 0.069}, "Bi": {"Vzz_1e21_V_per_m2": 1.9, "asymmetry": 0.0, "Vzz_axis": "along c", "isotope": "209Bi", "quadrupole_coupling_size_MHz": 19.4, "highest_NQR_line_MHz": 3.24}, "Cl": {"Vzz_1e21_V_per_m2": 8.27, "asymmetry": 0.54, "isotope": "35Cl", "quadrupole_coupling_size_MHz": 16.3, "highest_NQR_line_MHz": 8.56}}}, "structure": {"cell": {"a": 7.118, "c": 13.081}, "sites": [["Tl", "2b", 0, 0, 0], ["Ca", "2c", "1/3", "2/3", 0.25], ["Bi", "2d", "2/3", "1/3", 0.25], ["Cl", "12i", 0.0012, 0.3726, 0.6321]], "relaxed_in": "r²SCAN+rVV10", "starting_structure": "a calculated one from the Alexandria database"}, "ground_state": {"method": "r²SCAN+rVV10", "program": "dft", "energy_above_hull_meV_per_atom": 33, "magnetic_order": "none"}, "notes_on_the_results": {"notes": ["By Löwdin's projections, Bi's p orbital along the axis of Vzz holds 0.59 electrons, and the two across it 0.60 each on average. These counts move charge from anions to cations, so they compare only between sites with like neighbours, and to about 0.03 electron. In our tests an imbalance of under 0.2 electron followed the gradient poorly."]}, "run_times": {"this_property": ["r²SCAN+rVV10 single point with electric field gradients (18 atoms, 75 k-points, 800 eV cutoff): 34 s on 16 vCPUs (Intel Xeon).", "r²SCAN+rVV10 single point (18 atoms, 75 k-points): 8 s on 16 vCPUs (Intel Xeon).", "Together these used 11 vCPU-minutes."]}}